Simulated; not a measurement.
{"formula": "Zr4CuAg", "space_group": "P4/mmm", "property": "relaxed structure and formation energy", "method": {"name": "r²SCAN", "program": "dft", "known_error": "On alloys and other crystals with few anions or none in our tests, it missed measured formation enthalpies by 0.05 eV per atom and volumes by 1.5% on average. Its competing phases and elements may have used any of our builds. Put on one zero, their energies agreed within 0.13 meV per atom in nine of ten, but about one magnetic run in fifty ended in another state."}, "notes": ["A learned potential took the relaxation's first steps, and DFT finished it. No distortion of lower symmetry was looked for, except any that an order of spins or orbitals brings, so the crystal may be unstable against one.", "The hull is built from a list of measured and predicted phases of these elements, in the same method. Most of those were relaxed by a learned potential and then loosely by DFT, which in a few left the potential's cell as it was.", "In our tests the cohesive energies of 22 transition metals missed by 0.4 eV per atom on average, and a compound carries its elements' errors in proportion.", "The states at the Fermi level are averaged over about 0.1 eV.", "A label such as Zr1 counts that element's sites, in the structure's order.", "The formation energy is relative to ω-Zr (lower in r²SCAN than its usual form), fcc Cu and fcc Ag.", "Our list of phases has no other structure of this formula, so none was compared."], "values": {"formation_energy_eV_per_atom": -0.114, "energy_above_hull_meV_per_atom": 0, "cohesive_energy_eV_per_atom": 5.03, "band_gap_eV": 0.0, "states_at_fermi_level_per_eV_per_atom": 0.55, "unenhanced_sommerfeld_coefficient_mJ_per_K2_per_mol_of_atoms": 1.3, "density_g_per_cm3": 7.31, "volume_Å3_per_atom": 20.3, "magnetic_order": "none", "dimensions_of_bonding": 3, "is_polar": false, "nearest_neighbours_Å": {"Zr–Cu": 2.85, "Zr–Ag": 3.02}, "neighbours": {"Zr1": "4 Ag at 3.02 Å and 8 Zr (4 at 3.13 and 4 at 3.24 Å) [cuboctahedron]", "Zr2": "4 Cu at 2.85 Å and 9 Zr (4 at 3.13, 4 at 3.24 and 1 at 3.39 Å)", "Cu": "8 Zr at 2.85 Å and 4 Cu at 3.24 Å", "Ag": "8 Zr at 3.02 Å and 4 Ag at 3.24 Å [cuboctahedron]"}, "lowest_mixture_of_other_formulas": [{"formula": "Zr8CuAg3", "space_group": "P4/mmm", "share_of_atoms": 0.667, "formation_energy_eV_per_atom": -0.106, "structure_is_by_analogy": true}, {"formula": "Zr2Cu", "space_group": "I4/mmm", "share_of_atoms": 0.333, "formation_energy_eV_per_atom": -0.128, "structure_is_from": "the Materials Project"}], "energy_above_that_mixture_meV_per_atom": 0}, "structure": {"cell": {"a": 3.241, "c": 11.592}, "sites": [["Zr", "2g", 0, 0, 0.3301], ["Zr", "2h", 0.5, 0.5, 0.1464], ["Cu", "1a", 0, 0, 0], ["Ag", "1d", 0.5, 0.5, 0.5]], "relaxed_in": "r²SCAN", "before_relaxation": {"source": "a calculated one from the Open Quantum Materials Database", "space_group": "P4/mmm", "cell": {"a": 3.247, "c": 11.607}, "sites": [["Zr", "2g", 0, 0, 0.3294], ["Zr", "2h", 0.5, 0.5, 0.1467], ["Cu", "1a", 0, 0, 0], ["Ag", "1d", 0.5, 0.5, 0.5]]}}, "notes_on_the_results": {"notes": ["The relaxed crystal is itself among the listed phases, one built by analogy with a form of Ti₄CuAg.", "No lower state came from starting with parallel spins."]}, "run_times": {"relaxation_and_ground_state": ["The learned potential PET-MAD, first guess at the structure, which DFT may not use (6 atoms): 13 s on 4 vCPUs (AMD EPYC).", "r²SCAN single point, 5 runs (6 atoms): from 7 s (256 k-points, light settings) to 12 s (726 k-points) on 4 vCPUs (AMD EPYC), summing to 49 s.", "r²SCAN relaxation (6 atoms, 324 k-points, 6 steps): 17 s on 4 vCPUs (AMD EPYC).", "r²SCAN single point with band energies (6 atoms, 392 k-points, bands at 164 k-points): 18 s on 4 vCPUs (AMD EPYC).", "Together these used 6.5 vCPU-minutes."]}}